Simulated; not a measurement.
{"formula": "Ge(SeO3)2", "space_group": "P2_1/c", "property": "point defect", "of": {"defect": "interstitial H"}, "method": {"name": "r²SCAN supercell at one k-point, searched from several starting structures in PBEsol, corrected for its size, and set against HSE06's band edges", "program": "VASP 6.6.1, with our DFT code for the band edges and the permittivity, and pydefect 0.10.1 for the correction", "known_error": "This sort of defect wasn't checked systematically, but donors' levels deeper than 0.1 eV were 0.4 eV from measured ones on average, and anion vacancies' 0.6 eV; formation energies were 0.5 eV off for Schottky and Frenkel pairs, nearly all in halides, and a like calculation of neutral oxygen vacancies was 0.8 eV off."}, "notes": ["Charges from +1 to −1 were calculated, in a supercell of 72 atoms whose images lie 10.1 Å apart. There, at one mean-value k-point, away from Γ, VASP relaxed ten defect structures with PBEsol, and then, with r²SCAN, the best at each charge that the defect held. A relaxation stops, often at its first step in the second functional, once it is predicted to gain under 4 meV more in the first or 8 meV in the second, and that gain is counted. One that runs out of steps may have up to 50 meV left. The size correction (after Kumagai and Oba) uses a static permittivity of 6.4 to 8.9 by axis.", "Only its likeliest places were calculated, so a lower one may have been missed. Only the nearest neighbours are listed, so longer bonds may be left out. HSE06 often makes so wide a gap too narrow, by a few tenths of an eV or, in the widest, by over 2 eV, so levels may lie further from one edge or both than is given, and one just inside the true gap may be missed. The edges' error also passes into the formation energies of charged states, and of those with a shallow or localised carrier.", "The remaining notes are on the crystal's structure and ground state.", "The gap in r²SCAN is typically 20 to 30% too narrow, by our tests."], "caution": "Some of these results are doubtful; see the notes after them.", "structure": {"cell": {"a": 5.067, "b": 6.879, "c": 8.83, "beta": 124.1}, "sites": [["Ge", "2a", 0, 0, 0], ["Se", "4e", 0.3106, 0.1727, 0.7964], ["O", "4e", 0.1951, 0.0891, 0.242], ["O", "4e", 0.2882, 0.7128, 0.5872], ["O", "4e", 0.2839, 0.1604, 0.9828]], "relaxed_in": "r²SCAN", "starting_structure": "a calculated one from the Materials Project"}, "values": {"host_band_gap_eV": 5.83, "stable_charges": [1, 0, -1], "transition_levels": [{"charges": "+1/0", "above_valence_band_eV": 3.21, "below_conduction_band_eV": 2.61}, {"charges": "0/-1", "above_valence_band_eV": 4.21, "below_conduction_band_eV": 1.62}], "formation_energy_with_fermi_level_at_valence_band_top_eV": {"+1": -1.62, "0": 1.59, "-1": 5.79}, "formation_energy_with_fermi_level_in_mid_gap_eV": 1.29, "growth_for_these_energies": {"favours_the_defect": "most", "chemical_potentials_from_elements_at_0_K_eV": {"H": -0.98}, "in_equilibrium_with": ["elemental Se", "solid GeO₂ from the Materials Project", "solid H₂O from the Materials Project"]}, "unpaired_electrons": {"+1": 0, "0": 1, "-1": 0}, "capture_of_a_carrier": {"charge_before": 0, "captures": "hole", "zero_phonon_line_eV": 3.21, "relaxation_energy_eV": 1.59, "mean_phonon_energy_meV": null, "huang_rhys_factor": null, "classical_barrier_to_nonradiative_capture_eV": null, "emission_peak_if_radiative_eV": 1.63, "emission_width_at_300_K_eV": 0.76}}, "ground_state": {"method": "r²SCAN", "program": "our DFT code", "energy_above_hull_meV_per_atom": 0, "magnetic_order": "none"}, "notes_on_the_results": {"notes": ["Aligned by the mean electrostatic potential, HSE06's valence-band top lies 0.70 eV below r²SCAN's, and its conduction-band bottom 0.43 eV above r²SCAN's, whose gap is 4.70 eV with the supercell's settings. Unless it is said below, a deep level stays put while those edges move, so its depth changes by that edge's shift.", "At a charge of +1, it has 1 O at 1.00 Å. At a charge of 0, with one unpaired electron and 63% of the atoms' spin on one Se, it has 1 O at 0.97 Å. At a charge of −1, it has 1 O at 0.98 Å, and one O atom has moved 0.7 Å towards it.", "From H₂ gas at 1000 K and 1 bar, whatever else that would form, H⁺ costs −1.90 eV with the Fermi level at the valence-band top.", "At a charge of 0 the defect can capture a hole from the valence-band top, which frees 3.21 eV. The atoms then rearrange, by 7.9 amu^½ Å in mass-weighted distance, and give 1.59 eV to phonons, so the emission peaks at 1.63 eV. Of that relaxation, 0.26 eV is the correction for the cell's size, mostly for the ions' polarisation beyond it. The motion and its forces are only those within the cell. An atom moves by 1.5 Å or more, so that distance is too long if a like site lies nearer. By the forces that set off that motion, the phonons' mean energy is 48 meV, and so the Huang–Rhys factor is 33. That makes the band 0.65 eV wide at half its height in the cold, and 0.76 eV at 300 K. The two states' parabolas cross 0.42 eV up, which is the classical barrier to capture without light. Any error in HSE06's gap passes into these energies. One pair of parabolas doesn't describe so long a move, so the phonons' energy, the Huang–Rhys factor and the barrier can't be trusted. The hole is taken from its band's edge, though by this method it first traps itself in this crystal, by 0.59 eV, which would lower the zero-phonon line by as much. In our tests in GaN, this method's emission peaks were 0.15 to 0.9 eV too low.", "In r²SCAN the lowest state at a charge of −1 came from the proton's own structure, and lies 0.45 eV below the best from the other starting structures. From +1 to that state the H stays bonded to O, and one Se–O bond lengthens from 1.87 to 2.84 Å.", "H is bonded at −1 as it is at +1, so it isn't a hydride there, and the two electrons are on the host.", "H₂ and O₂ are taken as no richer than at 1000 K and 1 bar, and all else is at 0 K. Steam and hydrogen's other gaseous compounds are counted only as solids at 0 K, so in a crystal that hydrogen reduces easily the true formation energy is higher. With the Fermi level less than 1.62 eV above the valence-band top, or less than 0.03 eV below the conduction-band bottom, its energy is below zero, so it would form until it had pushed the Fermi level back."]}, "run_times": {"this_property": ["Our DFT code, r²SCAN single point (18 atoms, 40 k-points): 8 s on 4 vCPUs (AMD EPYC).", "Our DFT code, HSE06 single point with band energies (18 atoms, 24 k-points, bands at 5 k-points): 74 s on 16 vCPUs (AMD EPYC).", "Our DFT code, r²SCAN single point with band energies (18 atoms, 72 k-points, bands at 4 k-points): 12 s on 4 vCPUs (AMD EPYC).", "Our DFT code, r²SCAN DFPT Γ-point phonons, permittivity and Born charges with their ground state (18 atoms, 40 k-points, further k-points of its own for the field's response): 30 s on 16 vCPUs (AMD EPYC).", "pydefect, finite-size charge corrections, 13 runs: 2 to 4 s each on 4 vCPUs, summing to 35 s.", "Its runs, timed or not, include those on the perfect crystal, and any on an element, but not those behind its hull of competing phases."]}}